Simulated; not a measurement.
{"formula": "BaSrAg2Te2F2", "space_group": "P4mm", "property": "point defect", "of": {"defect": "Li on Sr's site"}, "method": {"name": "DD-RSH-CAM supercell at one k-point, with the atoms held where r²SCAN left them after a search in PBEsol, and corrected for its size", "program": "VASP 6.6.1, with our DFT code for the band gap and the permittivities, and pydefect 0.10.1 for the correction", "known_error": "Four deep acceptors' levels were 0.4 to 1.2 eV deeper than measured."}, "notes": ["Charges from +1 to −1 were calculated, in a supercell of 48 atoms whose images lie 9.9 Å apart. There, at one mean-value k-point, away from Γ, VASP relaxed nine defect structures with PBEsol, and then, with r²SCAN, the best at each charge that the defect held. A relaxation stops, often at its first step in the second functional, once it is predicted to gain under 4 meV more in the first or 8 meV in the second, and that gain is counted. One that runs out of steps may have up to 50 meV left. The size correction (after Kumagai and Oba) uses a static permittivity of 13.2 to 13.9 by axis.", "Only the nearest neighbours are listed, so longer bonds may be left out.", "A shallow level's depth isn't the hybrid's own, since the model takes its mass and permittivity from the study in r²SCAN. In our tests on seven alkali halides, DD-RSH-CAM's gap was within 0.45 eV of the measured one in five, and 0.8 and 1.3 eV too wide in the two fluorides. So this gap may be too wide, and levels may lie nearer one edge or both than is given.", "The remaining notes are on the crystal's structure and ground state.", "r²SCAN puts Cu's and Ag's filled d levels too high, so such a compound's gap is typically 0.6 to 1.1 eV too narrow, and can close.", "With spin–orbit coupling a gap in r²SCAN is usually too narrow, so it needn't be nearer the real one than the gap without."], "caution": "Some of these results are doubtful; see the notes after them.", "structure": {"cell": {"a": 4.439, "c": 9.715}, "sites": [["Ag", "2c", 0.5, 0, 0], ["Ba", "1a", 0, 0, 0.3634], ["Sr", "1b", 0.5, 0.5, 0.6436], ["Te", "1a", 0, 0, 0.8091], ["Te", "1b", 0.5, 0.5, 0.1925], ["F", "2c", 0.5, 0, 0.5159]], "relaxed_in": "r²SCAN", "starting_structure": "a calculated one from the Open Quantum Materials Database"}, "values": {"host_band_gap_eV": 2.86, "stable_charges": [0, -1], "transition_levels": [{"charges": "0/-1", "above_valence_band_eV": 0.07, "below_conduction_band_eV": 2.8, "kind": "shallow acceptor"}]}, "ground_state": {"method": "r²SCAN", "program": "our DFT code", "energy_above_hull_meV_per_atom": 7, "magnetic_order": "none"}, "notes_on_the_results": {"notes": ["VASP then ran DD-RSH-CAM on two of the defect's structures and on the perfect cell, with the atoms held. Those are the states that were stable in r²SCAN or might become so, and the hybrid hasn't tested any other charge. The valence-band top is the perfect cell's highest level, moved by r²SCAN's step from its k-point to the true top, and the gap of 2.9 eV is DD-RSH-CAM's by our DFT code. These values leave out spin–orbit coupling, which narrows the ground state's gap by 0.20 eV. DD-RSH-CAM's share of exact exchange falls from 100% at short range to 18% at long range, which is the inverse of the crystal's electronic permittivity, and is half way between at 0.4 Å.", "As the Fermi level rises through the gap, the defect's charge goes from 0 to −1. (0/−1) is shallow: no deeper state of its hole was found, and a hydrogen-like model with a calculated band mass of 0.88 free-electron masses binds it by roughly 0.066 eV. No positive state was found to be stable in the gap.", "Counting from the valence-band top, the study from r²SCAN's energies, in HSE06's gap of 2.3 eV, has (0/−1) shallow, about 0.066 eV from the valence-band top by a hydrogen-like model.", "At a charge of −1, it has 4 Ag at 2.96 to 3.00 Å and 4 Te at 3.04 to 3.08 Å, where Sr had 4 F at 2.54 Å and 4 Te at 3.53 Å (of which 4 F are now 3.88 to 3.94 Å away), and lies 1.5 Å off the site.", "In DD-RSH-CAM some of the charge is in a band at a charge of 0, so that state is left out.", "These further numbers aren't settled. A state at a charge of 0 isn't counted, since some of the charge is in a band. If it is counted, then by DD-RSH-CAM's own states, at 0 and −1, (0/−1) lies 0.50 eV above the valence-band top. The energy of so spread a hole depends on the cell. At its one k-point, the perfect crystal's highest filled level lies 0.11 eV below the valence-band top, and the hole gains up to 0.30 eV by exchange with itself."]}, "run_times": {"this_property": ["Our DFT code, r²SCAN DFPT permittivity and Born charges with their ground state (8 atoms, 72 k-points, 200-point k-mesh for the density and further k-points of its own for the field's response): 92 s on 4 vCPUs (AMD EPYC).", "Our DFT code, RPA@r²SCAN dielectric matrix at one q-point with its ground state (8 atoms, 4 k-points, 799 empty bands, 150 eV screening cutoff): 16 s on 16 vCPUs (AMD EPYC).", "Our DFT code, DD-RSH-CAM single point (8 atoms, 75 k-points): 49 s on 16 vCPUs (Intel Xeon).", "Our DFT code, DD-RSH-CAM's screened stand-in single point with band energies (8 atoms, 75 k-points, bands at 1 k-point): 43 s on 16 vCPUs (AMD EPYC).", "Our DFT code, r²SCAN single point (8 atoms, 75 k-points): 8 s on 4 vCPUs (AMD EPYC).", "Our DFT code, HSE06 single point with band energies (8 atoms, 75 k-points, bands at 1 k-point): 39 s on 16 vCPUs (AMD EPYC).", "Our DFT code, r²SCAN single point with band energies (8 atoms, 147 k-points, bands at 4 k-points): 11 s on 4 vCPUs (AMD EPYC).", "Our DFT code, r²SCAN DFPT Γ-point phonons, permittivity and Born charges with their ground state (8 atoms, 72 k-points, 200-point k-mesh for the density and further k-points of its own for the field's response): 34 s on 16 vCPUs (AMD EPYC).", "pydefect, finite-size charge corrections, 8 runs: 2 to 3 s each on 4 vCPUs, summing to 18 s.", "Its runs, timed or not, include those on the perfect crystal, and the semilocal search for the defect's structures."]}}